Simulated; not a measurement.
{"title": "A matched pair for the selective deposition of HfO₂: Hf(NMe₂)₄, with PhNMe₂ as the inhibitor, on W(110) and on HfO₂", "precursor": "Hf(NMe₂)₄ [tetrakis(dimethylamido)hafnium]", "inhibitor": "PhNMe₂ [N,N-dimethylaniline]", "co-reactant": "H₂O [water]", "series": ["Selective deposition: Hf(NMe₂)₄ [tetrakis(dimethylamido)hafnium], after each inhibitor, on two surfaces. The first is bare W(110), and the second is amorphous HfO₂ with 6.7 OH per nm²"], "method": "Plane-wave PAW DFT, on periodic slabs. Learned potentials quenched any glass and proposed the poses and paths, and r²SCAN+rVV10 refined the lowest, so it gives the structures, bond lengths and charges. The other functionals' energies are single points on those structures, with hybrids only where the slab has a gap. A lower pose or path may exist, and only a few sorts of first reaction were searched. On a layer those were up to three sorts at what is left of the surface, and one attack on the inhibitor.", "known_errors": "Such calculations failed our test of whether they predict a measured selectivity. A kinetic rule, which we fixed beforehand, turned their energies into a call of growth on one surface, on the other, or with no selectivity. It was right for 22 of 50 published cases (44%), where always saying “no selectivity” is right for 25. Of the 25 selective cases it got 6 and had 3 backwards, and it called 9 of the other 25 selective. Where all the functionals agreed it was right for 19 of 38. On 24 further cases it got 11, as does that same guess. This tests the slabs, the energies and that rule together, and says nothing of any one energy's accuracy. The simpler comparisons of rates that are given here weren't tested themselves, and neither they nor the methods' agreement should be read as a forecast of whether or where a film grows. Each surface is one small, ideal patch, which is taken to stay as it is. A rate is that of the most reactive site that was found, however scarce, so a face with few such sites can seem as reactive as one with many. Steps, grain boundaries, dirt, later reactions, the precursor's decomposition in the gas and the growth of nuclei are left out, so a ratio of first steps' rates isn't a film's selectivity. This method's transition states missed our check against measurements: r²SCAN+rVV10 put 18 of 19, mostly of small molecules on silicon and metals, lower against the gas than experiments do, and was off by 0.38 eV on average (76% of their mean size, or 3.7 decades in a rate at 250 °C), and rev-vdW-DF2 by 0.30 eV (59%). A second check judged r²SCAN+rVV10's mean errors by pass marks that we fixed beforehand. Its measurements are mostly of small molecules, and its desorptions mostly of weakly bound ones, near 200 K. The 55 free-energy barriers to desorption from metals were 22% off, mostly too high, which passes, but is no better than guessing one value for all (rev-vdW-DF2 was 30% off, mostly too low, and misses). Without Au and Ag r²SCAN+rVV10's error is 32%, which would miss. The 31 on bare oxides and graphite were 18% off, which passes (rev-vdW-DF2 was 29% off, and misses). The 20 prefactors of desorption were 1.5 decades off, mostly too high, which only just passes, but is no better than guessing one value for all. The 16 free-energy barriers to a first reaction on metals were 26% off, mostly too low, which misses (rev-vdW-DF2 was 26% off, mostly too low, and misses). The 14 free-energy barriers to a layer's decomposition on metals were 51% off, mostly too high, which misses, and is no better than guessing one value for all (rev-vdW-DF2 was 50% off, and misses). The worst was four times too high, in a perfect layer that left its fragments no free site, and 3 more layers gave no value. The 10 chances that a precursor reacts at a collision were 4.2 decades off, too high in 8, which misses, and is no better than guessing one value for all (rev-vdW-DF2 was 4.0 decades off, too high in 8, and misses). About half of those references are our estimates from the dose that saturates a face, whereas the calculation is for its best site. The 12 chances that H₂ or CH₄ reacts at a collision with a metal were 1.6 decades off, too high in 12, which passes (rev-vdW-DF2 was 1.0 decades off, too high in 10, and passes). The 43 full layers' densities were 27% off, which misses. On metals the outcome was right for 42 of 43 molecules that react on heating, and 18 of 27 that leave whole, which misses. Another 5 of its slowest cases hadn't ended. No rate was checked for a precursor of Mo, Ru or Hf, on a native oxide, or for any precursor on a layer.", "definitions": "Energies are electronic ones, in eV, with no zero-point term. A binding energy, a top and a reaction energy count from the surface and the molecule apart, and are negative where they lie lower. A reaction's top is its highest saddle, or what stands in for one, and its products may lie higher still. Its barrier is that top above the whole molecule's bound state, as it's given. No barrier was searched between that state and the gas or a path's start, so the desorption barrier is taken as the binding's size. A reaction's values are those of the site where its path was followed, and its product may lie lower at another. A table of the fastest reaction's rates takes each method's own fastest at each temperature. But on a layer each reaction's way in from the gas was followed too, and gives the top where it's the harder step. A layer's loss counts from the intact layer, with any co-reactant apart. It's that of one of the better-held molecules, so a weaker one may go sooner, and the last ones later. A method that has no value for it is given r²SCAN+rVV10's in the fates. Those and the uptakes are a freshly dosed layer's, before any co-reactant. A star marks what is bound to the surface, and ·H a molecule or ligand that has taken up a hydrogen.", "rates": {"about": "Rates are by transition-state theory, from each named method's energies on r²SCAN+rVV10's structures, with a value for each temperature. The spread is the range of the methods' logarithms. rev-vdW-DF2 and optB88-vdW are close kin, so their agreement shows little. Gases are ideal, with their translation, rigid rotation, symmetry number and spin. Calculated vibrations are r²SCAN+rVV10's harmonic ones, of the whole molecule and of the surface's light atoms that it engages. A small imaginary one counts as real, and any under 50 cm⁻¹ is raised to that. Estimated vibrations come from a rule of ours, which turns a gas's rigid motions into soft vibrations and is fitted to calculated ones, so their prefactors are only typical ones. On 919 calculated states, most of them outside that fit, it misses the free energy's thermal part by 12% on average (about 13-fold in a rate at 280 °C), and by far more with bulky ligands, so it's shifted to match a like calculated state where there is one. For a bulky precursor that is bonded or reacting on an insulator's layer, that shift instead comes from fits of ours to how tightly its structure is held, made on about 4,000 calculated states. With each face left out in turn, they miss those states' thermal part by 5% on average (about threefold in a rate at 250 °C). They're less sure in the most crowded states, and at a top that is no saddle. On a conductor's layer the same fits are used, and are less sure, since they were made on insulators. They're corrected there by half of their mean miss on the clean face, for that precursor or else for others. Every site is taken to cover 0.2 nm², to match the calculated one, to ignore its neighbours and to trap each molecule that strikes it while it's empty. Desorption follows from that by detailed balance. “At once” marks a constant over kT/h, about 10¹³ s⁻¹, where this theory fails and no spread is given. A reaction's rate is how fast an unreacted site is converted for good, if that were its only reaction. A product can fall back until its by-product leaves, or until a further step uses it up, which is assumed to take a second. Only the time that a site spends unreacted is counted, so a rate can exceed that step's. A layer's group that leaves as a molecule counts as lost only once it's in the gas. An H atom that splits off an arriving molecule on a metal is assumed not to return. The rate includes the wait for a molecule, so it can't exceed the collisions, and methods that all reach that limit may still differ on the barrier. Tunnelling, other conformers and a weakly bound molecule's free gliding are left out, so the spread isn't the whole error. These are single steps on an ideal face, and not rates of growth.", "celsius": [150, 250, 350], "pressures_Pa": {"precursor": 10, "inhibitor": 100, "co-reactant": 100}}, "surfaces": {"W(110)": {"is": "bare W(110)", "work_function_eV": {"r²SCAN+rVV10": 4.99}}, "HfO₂": {"is": "amorphous HfO₂ with 6.7 OH per nm²", "note": "This is one patch of 1.2 nm² of one glass, whose sites differ from each other and from other patches'.", "slab's_band_edges_from_the_vacuum_eV": {"r²SCAN+rVV10": {"highest_filled": -5.69, "lowest_empty": -1.4}, "HSE06-D3(BJ)": {"highest_filled": -6.39, "lowest_empty": -1.07}}}}, "precursor_on_the_clean_surfaces": {"W(110)": {"cell": "1.13 nm², 64 atoms before the gas, 3×3 k-points and 510 eV", "whole_molecule": {"held_by": "3 bonds between its Hf and the face's W and 3 bonds between its N and the face's W", "shortest_distances_Å": {"its Hf to the face's W": 2.97, "its N to the face's W": 2.3}, "its_most_stretched_bond": "Hf–N, by 7%", "bader_charge_of_the_bound_molecule_e": -0.37, "binding_energy_eV": {"r²SCAN+rVV10": -4.02, "rev-vdW-DF2": -3.41, "optB88-vdW": -3.36, "spread": "0.66 eV (16%)"}, "vibrations": "calculated", "desorption": {"log10_rate_constant_per_second": {"r²SCAN+rVV10": [-23.7, -14.6, -8.5], "rev-vdW-DF2": [-16.6, -8.8, -3.6], "optB88-vdW": [-15.9, -8.3, -3.2], "spread": [7.8, 6.3, 5.3]}}}, "fastest_reaction_by_r²SCAN+rVV10_at_250_C": {"equation": "Hf(NMe₂)₄ → C₈H₂₃HfN₄* + H*, by C–H scission", "sort": "scission of one of its C–H bonds", "lengths_at_its_top_Å": {"C–H, parting": 1.48}, "bader_charge_of_the_gas's_atoms_at_its_end_e": -1.24, "barrier_eV": {"r²SCAN+rVV10": 0.4, "rev-vdW-DF2": 0.37, "optB88-vdW": 0.44, "spread": "0.07 eV (18%)"}, "reaction_energy_eV": {"r²SCAN+rVV10": -4.89, "rev-vdW-DF2": -4.13, "optB88-vdW": -3.96, "spread": "0.93 eV (19%)"}, "vibrations": "calculated"}, "log10_rate_of_the_fastest_reaction_per_site_per_second": {"r²SCAN+rVV10": [4.1, 4.1, 4.0], "rev-vdW-DF2": [4.1, 4.1, 4.0], "optB88-vdW": [4.1, 4.1, 4.0], "spread": [0.0, 0.0, 0.0]}, "other_reactions": [{"equation": "Hf(NMe₂)₄ → Hf(NMe₂)₃* + NMe₂*", "doubts": ["Some of these results are doubtful; see the notes after them."], "r²SCAN+rVV10": {"reaction_energy_eV": -4.24}, "notes_on_the_results": {"doubts": ["At 250 °C its product mostly falls back.", "One of its bonds parts where no saddle was located, so its saddle is that of another stage."]}}]}, "HfO₂": {"cell": "1.19 nm², 105 atoms before the gas, 1×1 k-points and 540 eV", "doubts": ["Some of these results are doubtful; see the notes after them."], "whole_molecule": {"held_by": "1 bond between its Hf and the face's O, 1 bond between its N and the face's Hf and 1 hydrogen bond between its N and the face's H", "shortest_distances_Å": {"its Hf to the face's O": 2.13, "its N to the face's Hf": 2.33, "its N to the face's H": 1.88}, "its_most_stretched_bond": "Hf–N, by 11%", "bader_charge_of_the_bound_molecule_e": 0.07, "binding_energy_eV": {"r²SCAN+rVV10": -2.19, "rev-vdW-DF2": -1.83, "optB88-vdW": -2.14, "HSE06-D3(BJ)": -2.18, "ωB97M-V": -2.24, "spread": "0.41 eV (19%)"}, "vibrations": "calculated", "desorption": {"log10_rate_constant_per_second": {"r²SCAN+rVV10": [-2.5, 2.2, 5.5], "rev-vdW-DF2": [1.7, 5.7, 8.3], "optB88-vdW": [-1.9, 2.7, 5.9], "HSE06-D3(BJ)": [-2.4, 2.3, 5.5], "ωB97M-V": [-3.2, 1.7, 5.0], "spread": [4.9, 4.0, 3.3]}}}, "fastest_reaction_by_r²SCAN+rVV10_at_250_C": {"equation": "O–H* + Hf(NMe₂)₄ → O–Hf(NMe₂)₃* + HNMe₂", "doubts": ["Some of these results are doubtful; see the notes after them."], "sort": "exchange of its NMe₂ with the face's O–H", "lengths_at_its_top_Å": {"O–H, parting": 1.1, "H–N, forming": 1.5, "Hf–O, forming": 2.56}, "barrier_eV": {"r²SCAN+rVV10": 0.13, "rev-vdW-DF2": 0.16, "optB88-vdW": 0.12, "HSE06-D3(BJ)": 0.13, "ωB97M-V": 0.11, "spread": "0.05 eV (38%)"}, "desorption_barrier_of_the_by_product_eV": {"r²SCAN+rVV10": 1.08, "rev-vdW-DF2": 0.94, "optB88-vdW": 1.08, "HSE06-D3(BJ)": 0.92, "ωB97M-V": 1.17, "spread": "0.25 eV (23%)"}, "vibrations": "calculated and estimated", "notes_on_the_results": {"doubts": ["Another proposed path, which might be lower, came to nothing in DFT."]}}, "log10_rate_of_the_fastest_reaction_per_site_per_second": {"r²SCAN+rVV10": [4.1, 4.1, 4.0], "rev-vdW-DF2": [4.1, 4.1, 3.9], "optB88-vdW": [4.1, 4.1, 4.0], "HSE06-D3(BJ)": [4.1, 4.1, 4.0], "ωB97M-V": [4.1, 4.1, 4.0], "spread": [0.0, 0.0, 0.1]}, "other_reactions": [{"equation": "Hf(NMe₂)₄ → HfC₈H₂₄N₄(H)*, with what it took from the face in brackets", "no_result": "DFT followed it, but its top, its product or its rate was unsound, so its values are left out. As calculated it wasn't clearly faster than those that are given, though it might be."}, {"equation": "Hf(NMe₂)₄ → Hf(NMe₂)₃* + NMe₂*", "no_result": "DFT followed it, but its top, its product or its rate was unsound, so its values are left out. As calculated it wasn't clearly faster than those that are given, though it might be."}], "notes_on_the_results": {"doubts": ["The face has rearranged under the bound molecule, in that 1 of its Hf–O bonds parted. The binding includes that, and no barrier to it was searched for."]}}}, "inhibitor_on_the_clean_surfaces": {"W(110)": {"cell": "1.13 nm², 64 atoms before the gas, 3×3 k-points and 510 eV", "whole_molecule": {"held_by": "9 bonds between its C and the face's W and 1 bond between its N and the face's W", "shortest_distances_Å": {"its C to the face's W": 2.19, "its N to the face's W": 2.33}, "its_most_stretched_bond": "N–C, by 6%", "bader_charge_of_the_bound_molecule_e": -1.16, "binding_energy_eV": {"r²SCAN+rVV10": -3.79, "rev-vdW-DF2": -3.26, "optB88-vdW": -2.99, "spread": "0.80 eV (21%)"}, "vibrations": "calculated", "desorption": {"log10_prefactor_per_second_at_250_C": 20.5, "log10_rate_constant_per_second": {"r²SCAN+rVV10": [-25.0, -16.2, -10.4], "rev-vdW-DF2": [-18.7, -11.2, -6.1], "optB88-vdW": [-15.5, -8.6, -3.9], "spread": [9.5, 7.6, 6.5]}}}, "fastest_reaction_by_r²SCAN+rVV10_at_250_C": {"equation": "PhNMe₂ → C₈H₁₀N* + H*, by C–H scission", "sort": "scission of one of its C–H bonds", "lengths_at_its_top_Å": {"C–H, parting": 1.44}, "bader_charge_of_the_gas's_atoms_at_its_end_e": -2.11, "barrier_eV": {"r²SCAN+rVV10": 0.83, "rev-vdW-DF2": 0.8, "optB88-vdW": 0.9, "spread": "0.10 eV (12%)"}, "top_eV": {"r²SCAN+rVV10": -2.96, "rev-vdW-DF2": -2.46, "optB88-vdW": -2.09, "spread": "0.87 eV (29%)"}, "reaction_energy_eV": {"r²SCAN+rVV10": -4.55, "rev-vdW-DF2": -3.88, "optB88-vdW": -3.47, "spread": "1.08 eV (24%)"}, "vibrations": "calculated", "log10_prefactor_per_second_at_250_C": 13.0}, "log10_rate_of_the_fastest_reaction_per_site_per_second": {"r²SCAN+rVV10": [4.8, 5.3, 5.3], "rev-vdW-DF2": [5.0, 5.3, 5.3], "optB88-vdW": [4.0, 5.2, 5.3], "spread": [1.0, 0.1, 0.0]}}, "HfO₂": {"cell": "1.19 nm², 105 atoms before the gas, 1×1 k-points and 540 eV", "whole_molecule": {"held_by": "1 bond between its N and the face's Hf", "shortest_distances_Å": {"its N to the face's Hf": 2.76}, "its_most_stretched_bond": "N–C, by 3%", "bader_charge_of_the_bound_molecule_e": 0.04, "binding_energy_eV": {"r²SCAN+rVV10": -1.23, "rev-vdW-DF2": -0.96, "optB88-vdW": -1.25, "HSE06-D3(BJ)": -1.33, "ωB97M-V": -1.39, "spread": "0.43 eV (35%)"}, "vibrations": "calculated", "desorption": {"log10_prefactor_per_second_at_250_C": 18.7, "log10_rate_constant_per_second": {"r²SCAN+rVV10": [5.5, 8.0, 9.7], "rev-vdW-DF2": [8.7, 10.6, 11.9], "optB88-vdW": [5.3, 7.8, 9.6], "HSE06-D3(BJ)": [4.3, 7.0, 8.9], "ωB97M-V": [3.6, 6.5, 8.5], "spread": [5.1, 4.1, 3.4]}}}, "reactions": "None was found, of the sorts that are searched."}}, "inhibitor_layers": {"W(110)": {"form": "a layer of C₈H₁₀N from PhNMe₂, held by C–W and N–W bonds (PhNMe₂ → C₈H₁₀N* + ½ H₂)", "doubts": ["Some of these results are doubtful; see the notes after them."], "molecules_in_the_cell": 3, "molecules_per_nm2": 2.0, "height_Å": 4.3, "bonds_to_the_face": {"C–W": {"for_each_molecule": 11.3, "mean_Å": 2.4}, "N–W": {"for_each_molecule": 1.0, "mean_Å": 2.2}}, "share_of_the_face_hidden_from_above": 0.94, "widest_opening_from_above_Å": 1.7, "widest_opening_with_one_missing_Å": 6.1, "energy_of_adding_the_first_eV": {"r²SCAN+rVV10": -3.49, "rev-vdW-DF2": -3.0, "optB88-vdW": -2.69, "spread": "0.80 eV (23%)"}, "loss_by_H₂O": {"equation": "C₈H₁₀N* + H₂O → PhNMe₂ + OH*", "doubts": ["Some of these results are doubtful; see the notes after them."], "top_eV": {"r²SCAN+rVV10": 1.07, "rev-vdW-DF2": 1.13, "optB88-vdW": 1.08, "spread": "0.06 eV (6%)"}, "reaction_energy_with_the_by_product_in_the_gas_eV": {"r²SCAN+rVV10": 1.77, "rev-vdW-DF2": 1.44, "optB88-vdW": 1.06, "spread": "0.71 eV (40%)"}, "vibrations": "calculated", "log10_rate_per_molecule_per_second": {"r²SCAN+rVV10": [-13.5, -9.2, -7.0], "rev-vdW-DF2": [-11.6, -9.1, -7.3], "optB88-vdW": [-11.0, -8.6, -6.9], "spread": [2.5, 0.6, 0.4]}, "notes_on_the_results": {"doubts": ["Another proposed path, which might be lower, came to nothing in DFT.", "A stretch of its way has no located saddle, and a higher one may lie there.", "The layer is crowded, in that its weakest molecule gains 0.9 eV less than a lone one in r²SCAN+rVV10. Any one molecule's loss can relieve that, so a fast loss may only thin the layer."]}}, "notes_on_the_results": {"doubts": ["The program warned of the cell with 4 molecules (density in vacuum)."]}}, "HfO₂": {"no_layer": "No layer was built, since by r²SCAN+rVV10 the whole molecule leaves within a second even at 100 °C, and no reaction that was found would leave a lasting product within an hour at 1 kPa and up to 400 °C."}}, "precursor_on_a_full_layer": {"W(110)": {"cell": "1.48 nm², with 141 atoms in the slab and its layer, 2×2 k-points and a cutoff of 510 eV", "not_searched": ["No attack on the inhibitor was searched, since none of the usual sorts suits it and this precursor."], "whole_molecule": {"held_by": "no bond or hydrogen bond, going by distances", "shortest_distances_Å": {"its N to an inhibitor's H": 2.59}, "height_of_its_Hf_above_the_undisturbed_layer's_highest_heavy_atom_Å": 3.0, "bader_charge_of_the_bound_molecule_e": -0.01, "binding_energy_eV": {"r²SCAN+rVV10": -0.91, "rev-vdW-DF2": -0.76, "optB88-vdW": -1.05, "spread": "0.29 eV (32%)"}, "vibrations": "estimated", "desorption": {"log10_prefactor_per_second_at_250_C": 19.1, "log10_rate_constant_per_second": {"r²SCAN+rVV10": [9.5, 11.4, 12.6], "rev-vdW-DF2": [11.3, 12.8, "at once"], "optB88-vdW": [7.9, 10.1, 11.5], "spread": [3.4, 2.7, null]}}}, "fastest_reaction_by_r²SCAN+rVV10_at_250_C": {"equation": "Hf(NMe₂)₄ → C₈H₂₃HfN₄* + H*, by C–H scission", "doubts": ["Some of these results are doubtful; see the notes after them."], "sort": "scission of one of its C–H bonds", "lengths_at_its_top_Å": {"C–H, parting": 1.67}, "barrier_eV": {"r²SCAN+rVV10": 1.37, "rev-vdW-DF2": 1.48, "optB88-vdW": 1.5, "spread": "0.13 eV (9%)"}, "top_eV": {"r²SCAN+rVV10": 0.46, "rev-vdW-DF2": 0.72, "optB88-vdW": 0.45, "spread": "0.27 eV (59%)"}, "reaction_energy_eV": {"r²SCAN+rVV10": -0.34, "rev-vdW-DF2": -0.05, "optB88-vdW": -0.32, "spread": "0.29 eV (85%)"}, "vibrations": "estimated", "log10_prefactor_per_second_at_250_C": 9.8, "notes_on_the_results": {"doubts": ["By r²SCAN+rVV10 at 250 °C its H could return within a second, so its rate holds only if that H is carried off."]}}, "log10_rate_of_the_fastest_reaction_per_site_per_second": {"r²SCAN+rVV10": [-9.7, -8.9, -8.3], "rev-vdW-DF2": [-12.8, -11.4, -10.4], "optB88-vdW": [-9.6, -8.8, -8.2], "spread": [3.2, 2.6, 2.2]}}}, "precursor_on_a_layer_with_one_molecule_missing": {"W(110)": {"cell": "1.48 nm², with 122 atoms in the slab and its layer, 2×2 k-points and a cutoff of 510 eV", "not_searched": ["No further reaction was searched, since in the learned potential the precursor reacts freely with the face itself."], "whole_molecule": {"held_by": "bonding of its Hf to the face's W and bonding of its N to the face's W", "shortest_distances_Å": {"its N to the face's W": 2.34, "its Hf to the face's W": 2.98}, "height_of_its_Hf_above_the_undisturbed_layer's_highest_heavy_atom_Å": -0.5, "bader_charge_of_the_bound_molecule_e": -0.32, "binding_energy_eV": {"r²SCAN+rVV10": -1.27, "rev-vdW-DF2": -0.79, "optB88-vdW": -0.92, "spread": "0.48 eV (38%)"}, "vibrations": "estimated", "desorption": {"log10_rate_constant_per_second": {"r²SCAN+rVV10": [10.9, "at once", "at once"], "rev-vdW-DF2": ["at once", "at once", "at once"], "optB88-vdW": ["at once", "at once", "at once"]}}}, "fastest_reaction_by_r²SCAN+rVV10_at_250_C": {"equation": "Hf(NMe₂)₄ → C₈H₂₃HfN₄* + H*, by C–H scission", "doubts": ["Some of these results are doubtful; see the notes after them."], "sort": "scission of one of its C–H bonds", "lengths_at_its_top_Å": {"C–H, parting": 1.44}, "barrier_eV": {"r²SCAN+rVV10": 0.42, "rev-vdW-DF2": 0.45, "optB88-vdW": 0.57, "spread": "0.15 eV (36%)"}, "top_eV": {"r²SCAN+rVV10": -0.85, "rev-vdW-DF2": -0.34, "optB88-vdW": -0.35, "spread": "0.51 eV (60%)"}, "reaction_energy_eV": {"r²SCAN+rVV10": -2.02, "rev-vdW-DF2": -1.46, "optB88-vdW": -1.5, "spread": "0.56 eV (28%)"}, "vibrations": "estimated", "log10_prefactor_per_second_at_250_C": 13.2, "notes_on_the_results": {"doubts": ["By r²SCAN+rVV10 at 250 °C its H could return within a second, so its rate holds only if that H is carried off."]}}, "log10_rate_of_the_fastest_reaction_per_site_per_second": {"r²SCAN+rVV10": [2.0, -0.1, -1.4], "rev-vdW-DF2": [-4.0, -4.9, -5.5], "optB88-vdW": [-3.9, -4.9, -5.4], "spread": [6.0, 4.8, 4.1]}}}, "comparison": {"about": "These are calculated steps on ideal slabs, and no forecast of whether or where a film grows, even where the methods agree. A rule that we built on such steps called 22 of 50 published cases of selective deposition rightly (44%), where always saying “no selectivity” gets 25. What follows comes from the same states as the rates above. The precursor's uptake is how often an empty site gains it for at least a second. Where the bound molecule stays that long, every collision is assumed to count, less any that a calculated saddle before that state turns back. Otherwise it's the collisions times the chance of its likeliest reaction that leaves its central atom there. It has a range where a product can fall back or carry that atom off, or where the whole molecule, if it ignored its neighbours, would fill most sites but leaves within a second, as the further step that uses that state up takes a second or no time. Where r²SCAN+rVV10 has a by-product leave within that second, its calculated exit is the further step, and gives no range. By our own criterion the inhibitor stays where a lone molecule takes the layer's form within 100 s at 100 Pa, and then can't return to the gas within a second. A form that loses an H to a metal, or an acidic one to a bare metallic nitride's N or a metal's adsorbed O (whose hop to the metal is assumed), stays instead unless it's over 0.2 eV uphill in free energy, with that H adsorbed or gone as H₂ at 0.1 Pa, and always where we lack the H's energy. The layer is then taken to be complete, unless heat removes one of its molecules, or takes one over the top of a scission on a metal (other than a β hydrogen's), within a second, which may only thin it, and the precursor then has no rate. Nor has it where a form that wouldn't last crosses such a top, or loses one of two fragments other than H, sooner than it returns to the gas. Otherwise, where no form stays the surface is taken to be clean, though a few molecules may still break there, and where only another form does, whose layer wasn't calculated, the precursor has no rate. A layer is full by our own cut-off on what a further molecule gains, and a missing molecule's site is as it was before the inhibitor came. Further bonds, cross-links and reactions of a molecule's leftover ligands are left out, and only a few sorts of loss were searched. A form that has given off a by-product is assumed not to return, though on a hydroxylated oxide it might, by taking a neighbouring OH's proton.", "the_inhibitor's_fate": {"W(110)": {"note": "These leave out its decomposition, which has no calculated rate.", "r²SCAN+rVV10": ["stays unless it decomposes", "stays unless it decomposes", "stays unless it decomposes"], "rev-vdW-DF2": ["stays unless it decomposes", "stays unless it decomposes", "stays unless it decomposes"], "optB88-vdW": ["stays unless it decomposes", "stays unless it decomposes", "stays unless it decomposes"]}, "HfO₂": {"r²SCAN+rVV10": ["doesn't stay", "doesn't stay", "doesn't stay"], "rev-vdW-DF2": ["doesn't stay", "doesn't stay", "doesn't stay"], "optB88-vdW": ["doesn't stay", "doesn't stay", "doesn't stay"], "HSE06-D3(BJ)": ["doesn't stay", "doesn't stay", "doesn't stay"], "ωB97M-V": ["doesn't stay", "doesn't stay", "doesn't stay"]}}, "log10_of_the_precursor's_uptake_on_W(110)_over_that_on_HfO₂": {"without the inhibitor": {"r²SCAN+rVV10": [0.0, 0.0, 0.0], "rev-vdW-DF2": [0.0, 0.0, 0.2], "optB88-vdW": [0.0, 0.0, 0.0], "spread": [0.0, 0.0, 0.2]}}, "at_250_C": {"the inhibitor": "By r²SCAN+rVV10, on W(110) the inhibitor stays unless it decomposes, and on HfO₂ it doesn't stay. On W(110) no rate is given for the layer's loss by heat.", "without the inhibitor": "By r²SCAN+rVV10, on W(110) the precursor binds by 4.0 eV and stays, and is assumed to be taken up at every collision, which is an upper limit, as any barrier on its way in is left out. On HfO₂ the precursor is taken up by reacting (O–H* + Hf(NMe₂)₄ → O–Hf(NMe₂)₃* + HNMe₂), at about 10^4 s⁻¹. Its calculated uptake is within tenfold on the two by all 3 methods. It's over 1 s⁻¹ on both by all 3 methods."}}, "run_times": {"about": "Measured hours of all the calculations that this pair draws on, most of which other records share. A card is a GPU.", "programs": ["dft", "dft", "PET-MAD-S 1.6.0", "simple-dftd3 1.7"], "r²SCAN+rVV10": {"core_hours": 1463.1}, "rev-vdW-DF2": {"core_hours": 118.75}, "optB88-vdW": {"core_hours": 102.57}, "HSE06-D3(BJ)": {"core_hours": 3.02, "card_hours": 0.07}, "ωB97M-V": {"core_hours": 8.68, "card_hours": 0.16}, "searches, and other runs": {"core_hours": 280.75, "card_hours": 0.18}}}